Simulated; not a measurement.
{"formula": "Ca5As3", "space_group": "P6_3/mcm", "property": "pair of antisites", "of": {"defect": "As and Ca on each other's sites", "charge": 0}, "method": {"name": "r²SCAN+rVV10 supercell, relaxed in a fixed cell", "program": "dft", "known_error": "It wasn't checked against measurement; in our tests larger cells changed it by up to 0.52 eV, and may change it by more where the two atoms aren't neighbours or leave their sites."}, "notes": ["An element's sites are numbered in the order in which the structure lists them."], "caution": "The crystal's structure or ground state is in some doubt; see the notes after the results.", "values": {"energy_to_exchange_two_nearby_atoms_eV": null}, "structure": {"cell": {"a": 8.458, "c": 6.722}, "sites": [["Ca", "4d", "1/3", "2/3", 0], ["Ca", "6g", 0.2538, 0, 0.25], ["As", "6g", 0.6106, 0, 0.25]], "relaxed_in": "r²SCAN+rVV10", "starting_structure": "a calculated one from the Materials Project"}, "ground_state": {"method": "r²SCAN+rVV10", "program": "dft", "energy_above_hull_meV_per_atom": 0, "magnetic_order": "ferromagnetic", "kind_of_order_is_decided_in_this_method": false}, "notes_on_the_results": {"notes": ["Its energy isn't settled. Of the 16 atoms over 5.6 Å away, it moves 2 by more than the 0.5 Å that is allowed. The largest such move is Ca's 0.77 Å, so the supercell may be too small for it, or the crystal unstable. In a supercell of 48 atoms that repeats every 10.8 Å, the calculation gave 6.82 eV for the exchange of As–Ca1 (5.68 Å). The swap is set against the supercell relaxed without it, which lies 0.10 eV under the undistorted crystal. The cell's net moment changed by +0.17 μB. A lone swap's energy in this crystal may be very different, so nothing here counts as a value. A learned potential (PET-OMat) gave DFT its first guess. As–Ca2 (2.90 Å), As–Ca1 (3.11 Å), As–Ca2 (3.02 Å) and As–Ca2 (3.55 Å) don't count, since on relaxing one of the two atoms goes back to its own site. But the exchange of As–Ca2 (2.90 Å) then leaves another defect, with an atom of As 3.4 Å from the nearest As site. That takes only about 2.3 eV, on the relaxation's k-points and with no further check, so the crystal may disorder more easily than its swap suggests.", "The remaining notes are on the crystal's structure and ground state.", "The magnetic order is undecided, since a rougher run with opposed spins, which are slight within the atomic spheres, ended near or below parallel spins and wasn't followed up. DFT often gives a metal weak moments that the real one lacks, so this one's may not be real."]}, "run_times": {"this_property": ["The learned potential PET-OMat, relaxations of a supercell with an antisite pair, 2 runs (48 atoms, 3 defect positions): 36 to 39 s each on 16 vCPUs.", "r²SCAN+rVV10 relaxation in a fixed cell, 8 runs (48 atoms, 3×3×3 k-mesh, spin-polarised): from 4.8 min (6 steps) to 29 min (36 steps) on 16 vCPUs (AMD EPYC), summing to 1.9 h.", "r²SCAN+rVV10 single point, 4 runs (spin-polarised): from 6 s (16 atoms, 81 k-points) to 7.2 min (48 atoms, 112 k-points) on 16 vCPUs (AMD EPYC), summing to 16 min.", "Together these used 34 vCPU-hours.", "Its runs, timed or not, include those on the perfect crystal."]}}